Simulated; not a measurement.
{"what": "The least recoil energy that knocks AlCl off a surface, as in sputtering and in the ion step of plasma atomic layer etching", "surface": "bare Al(100), then modified (added Cl: 4 in the cell, or 3.1 per nm²)", "kick": "It's given to the group AlCl, led by its Al, along the outward normal. All its atoms get the same velocity, whereas a real collision usually hits one. Of a recoil of the Al alone, only 43% would be the motion of the group as a whole, so its threshold could be quite different.", "series": "Other records change the material, its ending, the modifier, its coverage, the kicked atoms or the angle.", "method": "Born–Oppenheimer molecular dynamics in plane-wave PAW DFT, with r²SCAN in VASP, a cutoff of 400 eV and no dipole correction. It has a shifted 2×2 mesh, Gaussian smearing of 0.2 eV, whose free energy it follows, and the PAW files Al and Cl.", "search": "The kicked atoms are given one common velocity, and the rest start still, at 0 K. Velocity Verlet moves them on VASP's forces, with no thermostat and a time step that keeps each move under about 0.1 Å. As bonds stretch, the electrons are solved again from spin-polarised starts, and a lower state is taken. A trial near the threshold then goes back to about where that state became the lower. The energy that it still gains is added to the outward motion of the kicked atoms and their ligands. A trial ends once the leading atom has turned back, or has come clear, with whatever it carries, by 2.5 Å more than the covalent radii's sum and at least 4 Å, or by 0.8 Å less once it's over the whole slab and pulled by under 0.2 eV/Å. One that does neither in 1.6 ps or 700 steps, or that nears the slab's next image, counts as not leaving. One that is clear counts as leaving if it has energy to spare. That is its kinetic energy along the normal, less the binding that remains and the numerical drift of the total energy, of which a hot molecule, or one with atoms that weren't kicked, is charged only its rise's share. The binding comes from the slab and the fragment calculated apart, each neutral and as it stands. Kicks are tried until one that takes it off and one that doesn't lie within 6%. That assumes that a stronger kick never does less, which can fail where the atom runs into others or can take them with it. Where that seemed likely, a weaker kick was tried too.", "limits": "This is one site and one direction, and counts only the first flight. What leaves is taken to be neutral, and the electrons stay in their lowest state that was found. Their total spin is free to change, which a real flight may be too quick for, and would then cost more. There are no vibrations, which would spread the threshold, and no spin–orbit coupling, which would lower it for a heavy open-shell atom. It isn't the ion energy at which sputtering begins, since an ion passes on only part of its energy, and that has to be turned outwards.", "check_against_measurements": "Three thresholds in r²SCAN were checked against electron-beam damage. A threshold's largest part is the energy to free an atom, which was checked by 24 elements' cohesive energies, without zero-point or spin–orbit terms. In r²SCAN those are a mean of 0.36 eV (6%) off, and the differences between elements 0.51 eV (25%), of which 94% have the right sign. The three thresholds meet the marks that were set beforehand, but those differences miss theirs, of 20%, so a comparison between elemental solids is rough. Al's own cohesive energy is 3.61 eV, 6.5% over the measured one (Kittel, 2005). Its bonds to other elements weren't checked.", "slab": "Al₈₀Cl₄, over 127 Å². The slab was cut from the bulk crystal, with 5 atomic layers. The lowest 2 are held at the bulk's places. The modified layer is the lowest, in r²SCAN+rVV10 in our DFT code, of those that learned potentials proposed after 8,114 trial structures. A plasma leaves a layer that is less ordered, and often thicker. Its lattice is r²SCAN+rVV10's, from our DFT code. Its free atoms were relaxed in r²SCAN in VASP, to a largest force of 0.04 eV/Å.", "threshold_in_r²SCAN": {"eV": 4.88, "between_eV": [4.758, 5.009], "found": "as the middle of those two kicks, to within 2.6%", "the_Al_leaves_just_above_it_as": "AlCl", "ratio_to_the_frozen_removal_energy": 1.62}, "the_kicked_atoms": {"about": "In r²SCAN, before the kick. Bonds are judged by distance, up to 1.25 times the covalent radii's sum, but none is counted between a compound's cations, and only one for an H on a non-metal. Bader's charges scatter by about 0.1 e between like atoms.", "kicked_mass_Da": 62.4, "depth_of_the_Al_under_the_highest_atom_Å": 1.87, "bonds_to_the_rest_Å": {"Al–Al": [2.53], "Al–Cl": [2.24, 2.3]}, "bonds_within_the_group_Å": {"Al–Cl": [2.1]}, "Bader_charges_e": {"the_kicked_Al": 1.8, "the_whole_group": 1.0, "mean_of_the_atoms_that_hold_it": {"Al": -0.22, "Cl": -0.87}}}, "frozen_removal_energy": {"about": "The energy to take the kicked atoms far away with every atom frozen, theirs and the slab's, as single points on the r²SCAN structure. The slab and the free atoms are each neutral, and each the lowest that a few starting spins led to. The other methods start from r²SCAN's electronic states, and only rVV10 has long-range dispersion. Nothing relaxes, so it's more than a desorption energy.", "eV": {"r²SCAN": 3.01, "r²SCAN+rVV10": 3.2, "PBEsol": 2.95, "RPBE": 2.21}, "the_methods": "agree that it costs energy", "spread_eV": 0.99, "spread_%_of_r²SCAN's": 32.8, "moments_in_r²SCAN_μB": {"free AlCl": 0, "the slab that is left": 0.0}}, "trials_in_r²SCAN": [{"kick_eV": 4.51, "outcome": "the Al turned back", "after_fs": 262, "steps_calculated": 74, "highest_rise_of_the_group's_centre_Å": 2.32, "drift_of_the_total_energy_%_of_the_kick": -0.8}, {"kick_eV": 4.758, "outcome": "the Al turned back", "after_fs": 329, "steps_calculated": 92, "highest_rise_of_the_group's_centre_Å": 2.53, "gained_by_changes_of_spin_state_eV": 0.03, "drift_of_the_total_energy_%_of_the_kick": -0.7}, {"kick_eV": 5.009, "outcome": "AlCl leaves", "after_fs": 210, "steps_calculated": 62, "highest_rise_of_the_group's_centre_Å": 3.21, "kinetic_energy_along_the_normal_eV": 0.08, "binding_that_remains_eV": 0.08, "spare_eV": 0.03, "drift_of_the_total_energy_%_of_the_kick": -0.6}, {"kick_eV": 5.637, "outcome": "AlCl leaves", "after_fs": 128, "steps_calculated": 44, "highest_rise_of_the_group's_centre_Å": 3.34, "kinetic_energy_along_the_normal_eV": 1.17, "binding_that_remains_eV": 0.07, "spare_eV": 1.13, "drift_of_the_total_energy_%_of_the_kick": -0.4}], "the_slowest_flight_that_left": {"about": "In r²SCAN, after the kick of 5.009 eV. The rise, the kinetic energy and the pull are along the normal, for the centre of mass of the kicked atoms with any ligands that hung on them, less any that have broken away. Their moment is that within the PAW spheres, which hold only part of it.", "columns": ["fs", "rise_Å", "kinetic_energy_eV", "the_cell's_potential_energy_eV", "pull_back_eV_per_Å", "moment_μB"], "rows": [[14.4, 0.55, 4.32, 0.64, 2.17, 0.0], [28.84, 1.04, 3.09, 1.61, 2.66, 0.0], [48.31, 1.57, 1.78, 2.6, 2.22, 0.0], [69.93, 2.0, 0.95, 3.15, 1.55, 0.0], [108.89, 2.52, 0.35, 3.52, 0.84, 0.0], [175.11, 3.02, 0.11, 3.88, 0.2, 0.0]], "hardest_pull_eV_per_Å": 2.67, "at_a_rise_of_Å": 0.96, "as_AlCl_comes_clear": {"angle_from_the_normal_deg": 39, "kinetic_energy_of_its_sideways_motion_eV": 0.05, "kinetic_energy_of_its_rotation_and_vibration_eV": 0.29, "kinetic_energy_of_the_slab_eV": 0.51, "largest_move_of_an_atom_of_the_slab_Å": 1.77}}, "tests_of_the_method": {"The frozen removal energy in r²SCAN on a Γ-centred 3×3 mesh": {"eV": 3.0, "difference_eV": -0.01, "difference_%": -0.3}}, "structure": {"about": "In Å, with atoms counted from 0.", "cell": [[11.281, 0.0, 0.0], [0.0, 11.281, 0.0], [0.0, 0.0, 26.0]], "symbols": ["Al", "Al", "Al", "Al", "Al", "Al", "Al", "Al", "Al", "Al", "Al", "Al", "Al", "Al", "Al", "Al", "Al", "Al", "Al", "Al", "Al", "Al", "Al", "Al", "Al", "Al", "Al", "Al", "Al", "Al", "Al", "Al", "Al", "Al", "Al", "Al", "Al", "Al", "Al", "Al", "Al", "Al", "Al", "Al", "Al", "Al", "Al", "Al", "Al", "Al", "Al", "Al", "Al", "Al", "Al", "Al", "Al", "Al", "Al", "Al", "Al", "Al", "Al", "Al", "Al", "Al", "Al", "Al", "Al", "Al", "Al", "Al", "Al", "Al", "Al", "Al", "Al", "Al", "Al", "Al", "Cl", "Cl", "Cl", "Cl"], "positions": [[1.41, 1.41, 2.0], [1.41, 4.23, 2.0], [1.41, 7.051, 2.0], [1.41, 9.871, 2.0], [4.23, 1.41, 2.0], [4.23, 4.23, 2.0], [4.23, 7.051, 2.0], [4.23, 9.871, 2.0], [7.051, 1.41, 2.0], [7.051, 4.23, 2.0], [7.051, 7.051, 2.0], [7.051, 9.871, 2.0], [9.871, 1.41, 2.0], [9.871, 4.23, 2.0], [9.871, 7.051, 2.0], [9.871, 9.871, 2.0], [2.82, 2.82, 3.994], [2.82, 5.64, 3.994], [2.82, 8.461, 3.994], [2.82, 0.0, 3.994], [5.64, 2.82, 3.994], [5.64, 5.64, 3.994], [5.64, 8.461, 3.994], [5.64, 0.0, 3.994], [8.461, 2.82, 3.994], [8.461, 5.64, 3.994], [8.461, 8.461, 3.994], [8.461, 0.0, 3.994], [0.0, 2.82, 3.994], [0.0, 5.64, 3.994], [0.0, 8.461, 3.994], [0.0, 0.0, 3.994], [4.249, 4.241, 6.084], [4.23, 7.049, 6.085], [4.239, 9.846, 6.048], [4.215, 1.404, 6.065], [7.04, 4.238, 6.077], [7.052, 7.075, 6.107], [7.049, 9.874, 6.102], [7.061, 1.409, 6.08], [9.862, 4.228, 6.065], [9.88, 7.051, 6.072], [9.862, 9.856, 6.107], [9.882, 1.408, 6.078], [1.424, 4.209, 6.047], [1.402, 7.065, 6.078], [1.402, 9.874, 6.085], [1.393, 1.404, 6.068], [5.65, 5.674, 8.18], [5.632, 8.458, 8.155], [5.59, 0.035, 8.086], [5.618, 2.829, 8.135], [8.447, 5.637, 8.107], [8.456, 8.455, 8.193], [8.508, -0.019, 8.164], [8.478, 2.811, 8.079], [0.037, 5.608, 8.078], [0.017, 8.493, 8.149], [0.001, 0.001, 8.173], [0.013, 2.832, 8.099], [2.809, 5.637, 8.087], [2.839, 8.461, 8.077], [2.807, -0.007, 8.09], [2.809, 2.818, 8.145], [7.111, 4.223, 10.064], [6.96, 9.92, 10.057], [7.115, 1.372, 10.109], [5.651, 2.837, 11.787], [9.947, 6.928, 9.985], [9.745, 8.201, 12.159], [9.894, 1.488, 10.108], [9.876, 4.196, 10.137], [1.457, 7.037, 10.1], [1.39, 9.871, 10.186], [1.391, 1.425, 10.146], [1.383, 4.243, 10.187], [4.175, 7.082, 10.118], [4.173, 9.841, 10.166], [4.164, 1.358, 10.159], [4.177, 4.323, 10.162], [-0.121, 9.935, 12.205], [5.699, 2.814, 13.889], [7.711, 9.275, 12.168], [9.825, 7.258, 14.034]], "held_atoms": [0, 1, 2, 3, 4, 5, 6, 7, 8, 9, 10, 11, 12, 13, 14, 15, 16, 17, 18, 19, 20, 21, 22, 23, 24, 25, 26, 27, 28, 29, 30, 31], "kicked_atoms": [69, 83], "direction_of_the_kick": [0, 0, 1], "moves_of_over_0.2_Å_by_the_end_of_the_trial_at_5.009_eV": {"Al 57": [-0.05, 0.03, 0.34], "Al 65": [-0.22, 0.04, 0.04], "Al 68": [0.7, -0.21, 1.62], "Al 69": [0.47, -1.11, 3.88], "Al 71": [-0.05, 0.13, 0.16], "Al 73": [-0.2, 0.04, 0.49], "Al 74": [-0.01, -0.18, 0.19], "Al 77": [-0.34, 0.01, 0.13], "Cl 80": [0.49, -0.8, 0.76], "Cl 82": [-0.42, -0.27, -0.07], "Cl 83": [0.15, 1.96, 2.7]}}, "run_times": ["r²SCAN relaxation in VASP (84 atoms): 1,833 s on 32 vCPUs (AMD EPYC).", "single point in VASP (r²SCAN), 6 runs (82 to 84 atoms): 327 to 1,271 s each on 32 vCPUs (AMD EPYC, Intel Xeon).", "single points of a free atom or molecule in VASP, in several spin states (r²SCAN), 3 runs (2 atoms): 32 to 39 s each on 16 vCPUs (AMD EPYC).", "a leg of a r²SCAN trajectory in VASP, 7 runs (84 atoms): 1,484 to 9,305 s each on 32 vCPUs (AMD EPYC, Intel Xeon).", "single points in VASP (r²SCAN, r²SCAN+rVV10, PBEsol, RPBE), 2 runs (82 to 84 atoms): 255 to 425 s each on 32 vCPUs (AMD EPYC).", "single points of a free atom or molecule in VASP, in several spin states (r²SCAN, r²SCAN+rVV10, PBEsol, RPBE) (2 atoms): 38 s on 16 vCPUs (Intel Xeon).", "r²SCAN single point in VASP, with Bader's charges by critic2 (84 atoms): 241 s on 32 vCPUs (AMD EPYC)."]}